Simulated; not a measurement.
{"formula": "KPuVO5", "space_group": "C2/c", "property": "effective masses", "method": {"name": "r²SCAN without spin–orbit coupling or phonons, as the bare bands' conductivity masses, averaged over each edge's carriers at 300 K", "program": "The DFT code and BoltzTraP2 26.3.1"}, "notes": ["A carrier's mass is the harmonic mean over directions.", "The distance to the next band is the least at one k-point, among the states within 0.1 eV of the edge.", "A density-of-states mass is that of one band with both spins which would hold as many carriers.", "The moments are held in their order, which a real crystal may have lost at 300 K. Another order, even of nearly the same energy, can halve or double a heavy mass.", "Values are capped at 50 mₑ. A heavier mass is only rough, and the interpolation's noise can make it far too light.", "In reality an actinide's 5f bands are much changed by spin–orbit coupling and by correlation, which are left out, so the figures for any edge that is made of them are only a rough guide.", "Coordinates of k are in the reciprocal axes of the conventional cell.", "The remaining notes are on the crystal's structure and ground state.", "A partly filled 5f shell has several states in r²SCAN, and a calculation can end in one that is up to 0.1 eV per atom above the lowest, with another gap and another ranking of the magnetic orders.", "r²SCAN puts the filled 5f levels of plutonium too high and the empty ones too low, so the real gap may be much wider than r²SCAN's, as it was by 1.5 to 2 eV in our tests of three dioxides.", "With spin–orbit coupling a gap in r²SCAN is usually too narrow, so it needn't be nearer the real one than the gap without.", "r²SCAN can choose the wrong magnetic order, or give one to a crystal that really has none."], "caution": "Some of these results are doubtful; see the notes after them.", "structure": {"cell": {"a": 7.461, "b": 9.848, "c": 7.887, "beta": 114.78}, "sites": [["K", "4e", 0, 0.3345, 0.25], ["Pu", "4a", 0, 0, 0], ["V", "4e", 0, 0.6849, 0.25], ["O", "4e", 0, 0.0691, 0.25], ["O", "8f", 0.0889, 0.2144, 0.6234], ["O", "8f", 0.1816, 0.4196, 0.8973]], "relaxed_in": "r²SCAN", "starting_structure": "a calculated one from the Alexandria database"}, "values": {"electron_mass_mₑ": 4.1, "electron_masses_by_direction_mₑ": {"along c": 1.7, "along b": 12, "normal to the bc plane": 15}, "electron_density_of_states_mass_mₑ": 3.4, "effective_density_of_conduction_states_at_300_K_per_cm3": 1.6e+20, "conduction_bottom_at": "Γ", "distance_to_the_next_conduction_band_of_its_spin_eV": 0.16, "distance_to_the_conduction_bottom_of_the_other_spin_eV": 0.87, "hole_mass_mₑ": 6.7, "hole_masses_by_direction_mₑ": {"along c": 2.2, "normal to the bc plane": "over 50", "along b": "over 50"}, "hole_density_of_states_mass_mₑ": 11, "effective_density_of_valence_states_at_300_K_per_cm3": 9.4e+20, "valence_top_at": "zone-boundary point k = (0, 1, 0)", "distance_to_the_next_valence_band_of_its_spin_eV": 0.23, "distance_to_the_valence_top_of_the_other_spin_eV": 1.75}, "ground_state": {"method": "r²SCAN", "program": "dft", "energy_above_hull_meV_per_atom": 47, "magnetic_order": "ferromagnetic", "kind_of_order_is_decided_in_this_method": false}, "notes_on_the_results": {"notes": ["The valence band comes within 0.02 eV of its top at Γ too.", "Holes, whose edge lies at the zone-boundary point k = (0, 1, 0): 2.25 mₑ along c, over 1200 normal to the bc plane and over 1200 along b, with a harmonic mean of 6.73. Their band comes within 0.02 eV of that edge at Γ, where the gap counts as direct. Their density-of-states mass, that of one band with both spins which would hold as many carriers as all their valleys do, is 11.2 mₑ. At the edge's own wavevector, the next band of its spin lies 0.25 eV lower. Among the states within 0.1 eV of the edge, that vertical distance falls to about 0.23 eV. The other spin's edge lies about 1.75 eV lower.", "HSE06 puts a band edge in another valley, so the masses may differ from these.", "The gap of these bands, 0.86 eV, is well under HSE06's, 2.57, so their edges may be other states than the real ones, or have other shapes.", "The remaining notes are on the crystal's structure and ground state.", "The ground state's moments on plutonium are the spins alone, without the orbital moments that spin–orbit coupling brings. The real moments on plutonium, and their order, may be quite different, or they may vanish.", "The magnetic order is undecided, since the lowest states are too close to rank with confidence."], "on_the_method": {"known_error": "We have no test on magnets or on bands as narrow as its electrons' and holes', whose masses depend strongly on the functional, and whose real carriers often hop as small polarons."}}, "run_times": {"this_property": ["r²SCAN single point with band energies, 6 runs (16 atoms, 160 k-points, spin-polarised): from 73 s (bands at 1 k-point) to 2.4 min (bands at 320 k-points) on 16 vCPUs (Intel Xeon), summing to 9.7 min.", "BoltzTraP2, band interpolation and Boltzmann transport (16 atoms, 8 bands, 541 irreducible k-points): 6 s on 4 vCPUs (Intel Xeon).", "Together these used 2.6 vCPU-hours."]}}